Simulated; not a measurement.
{"formula": "RbLaHgCl6", "space_group": "P-31c", "property": "orbital make-up of the electronic states", "method": {"name": "r²SCAN+rVV10, with Löwdin's projections of the states", "program": "our DFT code", "known_error": "In our tests on 61 crystals, our DFT code and VASP agreed within 0.05 eV on a centre and 1 point on a share nine times in ten, but another choice of orbitals often changes a share by 10 to 60% of itself, and typically moves a centre by 0.1 eV, or by 0.3 for an early metal's d and 0.7 for a metal's p."}, "notes": ["Our DFT code projects the states on free atoms' orbitals, made orthogonal by Löwdin's method, and our own script averages over energy, so counts and shares are approximate.", "A shell's centre is the mean energy of the middle 80% of its filled states, over all its element's atoms, and its marks are the means around their 10% and 90% points. Its count includes its share of the bonds, so a formally empty shell has one too.", "Energies are from the valence-band top, and states are counted down to −12 eV, or −17 for Rb 4p, La 5d, Hg 5d and Cl 3p. A shell may have gaps between its marks, so its centre is a mean and needn't be a level. Weight in a distant band can pull a mark far out, and the centre too.", "The shares of the highest filled and the lowest empty state are means over any states that are degenerate with them. Those within 0.3 eV can differ, since a flatter band nearby can outweigh that state.", "The d shell of La is wide enough to take in part of the neighbours' states, so its weight in the filled states can be too high.", "The f shell of La is empty in the free atom, so its count is mixed in from other states, and its weight in the filled states depends much on the projection.", "r²SCAN puts the empty f levels of La too low, so their share of the lowest empty states can be too high.", "These states are calculated without spin–orbit coupling, which would split Hg 5d and Rb 4p.", "The remaining notes are on the crystal's structure and ground state.", "The gap of a halide in r²SCAN+rVV10 is typically 25 to 35% too narrow, by our tests."], "caution": "Some of these results are doubtful; see the notes after them.", "values": {"filled_shells": {"Rb 4p": {"electrons_per_atom": 6.0, "centre_eV": -8.35, "lower_mark_eV": -8.4, "upper_mark_eV": -8.3}, "La 5d": {"electrons_per_atom": 1.5, "centre_eV": null, "lower_mark_eV": null, "upper_mark_eV": -1.0}, "La 4f": {"electrons_per_atom": 0.2, "centre_eV": -0.88, "lower_mark_eV": -1.8, "upper_mark_eV": -0.5}, "Hg 5d": {"electrons_per_atom": 10.0, "centre_eV": -4.82, "lower_mark_eV": -5.1, "upper_mark_eV": -3.1}, "Cl 3p": {"electrons_per_atom": 5.5, "centre_eV": -1.2, "lower_mark_eV": -2.7, "upper_mark_eV": -0.3}}, "shares_within_0.3_eV_of_the_valence_band_top_percent": {"Cl 3p": 85, "Hg 5d": 13, "La 5d": 1, "the rest": 1}, "shares_within_0.3_eV_of_the_conduction_band_bottom_percent": {"Cl 3p": 25, "La 5d": 9, "La 4f": 3, "the rest": 63}, "shares_of_the_highest_filled_state_percent": {"Cl 3p": 86, "Hg 5d": 13, "La 4f": 1, "the rest": 1}, "shares_of_the_lowest_empty_state_percent": {"Cl 3p": 20, "La 5d": 8, "La 4f": 2, "the rest": 70}}, "structure": {"cell": {"a": 7.113, "c": 13.693}, "sites": [["Rb", "2b", 0, 0, 0], ["La", "2c", "1/3", "2/3", 0.25], ["Hg", "2d", "2/3", "1/3", 0.25], ["Cl", "12i", 0.0123, 0.3802, 0.6346]], "relaxed_in": "r²SCAN+rVV10", "starting_structure": "a calculated one from the Alexandria database"}, "ground_state": {"method": "r²SCAN+rVV10", "program": "our DFT code", "energy_above_hull_meV_per_atom": 101, "magnetic_order": "none"}, "notes_on_the_results": {"notes": ["Part of La 5d lies far down, among the s bands, which pull its lower mark down to −13.6 eV, and can pull its centre too, which comes out at −3.44 eV, so neither is given as a value.", "The highest energy at which Rb 4p holds most of the states is −8.32 eV, and the next band begins 3.25 eV above that.", "The rest of the states lies in shells that aren't named, such as most elements' outer s, or in no orbital, as between the atoms. At the conduction-band bottom it is so large that the named shells are a poor description. Most metals' empty p shells aren't projected on, so their neighbours' counts and shares take in part of that weight."]}, "run_times": {"this_property": ["Our DFT code, r²SCAN+rVV10 single point with density of states (18 atoms, 48 k-points, 324-point k-mesh for the density of states): 33 s on 16 vCPUs (Intel Xeon)."]}}